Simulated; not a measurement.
{"formula": "Ti2NbO6", "space_group": "P-31m", "property": "orbital make-up of the electronic states", "method": {"name": "r²SCAN+U (U = 1.4 eV on Ti), with Löwdin's projections of the states", "program": "our DFT code", "known_error": "In our tests on eleven compounds of Cr to Ni, VASP's U, which acts on other orbitals than our DFT code's, gave the d states 1 to 9 points more of the valence edge, in one made the lowest empty state another band's, and moved the d states' centre up by up to 0.4 eV and the anion's p down by up to 0.6 in the five where those were compared, while another choice of orbitals often changes a share by 10 to 60% of itself."}, "notes": ["Our DFT code projects the states on free atoms' orbitals, made orthogonal by Löwdin's method, and our own script averages over energy, so counts and shares are approximate.", "A shell's centre is the mean energy of the middle 80% of its filled states, over all its element's atoms, and its marks are the means around their 10% and 90% points. Its count includes its share of the bonds, so a formally empty shell has one too.", "What a shell has below the lowest energy that is counted, as in the 2s bands of N, O and F, is left out, so its count can be short.", "Energies are from the valence-band top, and states are counted down to −12 eV. A shell may have gaps between its marks, so its centre is a mean and needn't be a level. Weight in a distant band can pull a mark far out, and the centre too.", "The U lowers the filled states of the shell that it acts on and raises the empty ones, so these figures depend on its size.", "The shares of the highest filled and the lowest empty state are means over any states that are degenerate with them. Those within 0.3 eV can differ, since a flatter band nearby can outweigh that state.", "The rest of the states lies in shells that aren't named, such as most elements' outer s, or in no orbital, as between the atoms. Most metals' empty p shells aren't projected on, so their neighbours' counts and shares take in part of that weight.", "The remaining notes are on the crystal's structure and ground state.", "r²SCAN+U can choose the wrong magnetic order, or give one to a crystal that really has none.", "A U can give moments to a compound with one d electron that really has none, as it does the metal SrVO₃, and VO₂, whose ions really pair."], "caution": "The crystal's structure or ground state is in some doubt; see the notes after the results.", "values": {"filled_shells": {"Ti 3d": {"electrons_per_atom": 2.0, "centre_eV": -4.6, "lower_mark_eV": -7.0, "upper_mark_eV": -0.1}, "Nb 4d": {"electrons_per_atom": 2.4, "centre_eV": -6.15, "lower_mark_eV": -7.3, "upper_mark_eV": -3.4}, "O 2p": {"electrons_per_atom": 4.9, "centre_eV": -4.82, "lower_mark_eV": -6.9, "upper_mark_eV": -3.0}}, "shares_within_0.3_eV_of_the_valence_band_top_percent": {"Ti 3d": 77, "O 2p": 14, "Nb 4d": 8, "the rest": 2}, "shares_within_0.3_eV_of_the_conduction_band_bottom_percent": {"Ti 3d": 51, "Nb 4d": 38, "O 2p": 9, "the rest": 2}, "shares_of_the_highest_filled_state_percent": {"Ti 3d": 77, "O 2p": 17, "Nb 4d": 4, "the rest": 2}, "shares_of_the_lowest_empty_state_percent": {"Ti 3d": 51, "Nb 4d": 36, "O 2p": 10, "the rest": 3}}, "structure": {"cell": {"a": 4.991, "c": 4.469}, "sites": [["Ti", "2c", "1/3", "2/3", 0], ["Nb", "1b", 0, 0, 0.5], ["O", "6k", 0.3286, 0, 0.243]], "relaxed_in": "r²SCAN+U (U = 1.4 eV on Ti)", "starting_structure": "a calculated one from the Alexandria database"}, "ground_state": {"method": "r²SCAN+U", "program": "our DFT code", "energy_above_hull_meV_per_atom": 50, "magnetic_order": "antiferromagnetic", "kind_of_order_is_decided_in_this_method": false}, "notes_on_the_results": {"notes": ["The remaining notes are on the crystal's structure and ground state.", "The magnetic order is undecided, since the states that were compared may fill their orbitals differently.", "In its magnetic order, a distortion strains the crystal by up to 1.3% and shifts atoms by up to 0.06 Å, which is averaged out in the structure that is given."]}, "run_times": {"this_property": ["Our DFT code, r²SCAN+U single point with density of states (18 atoms, 175 k-points, 1,053-point k-mesh for the density of states, spin-polarised): 2.2 min on 16 vCPUs (AMD EPYC)."]}}